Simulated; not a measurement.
{"formula": "CaTe", "space_group": "Fm-3m", "property": "the elastic constants, and the bulk, shear and Young's moduli", "method": {"name": "small strains, starting from the crystal as relaxed in r²SCAN+rVV10", "program": "our DFT code", "run_in": "r²SCAN+rVV10", "as_run": ["Our DFT code strained the relaxed crystal, in r²SCAN+rVV10."], "in_general": "The cell is strained slightly along each independent direction, its atoms are relaxed, and the elastic constants are read from the stresses, in the ground state's own method and magnetic order. The moduli are Hill's means for a dense polycrystal at 0 K. They say how a perfect crystal gives at first, and nothing of when it yields or breaks. Our DFT code, VASP or ABINIT gives the forces and stresses, and our own scripts fit the constants to them. Outside our DFT code they also relax the atoms, and they correct VASP's stress for its cutoff."}, "notes": ["Our DFT code strained the relaxed crystal, in r²SCAN+rVV10."], "structure": {"cell": {"a": 6.348}, "sites": [["Ca", "4a", 0, 0, 0], ["Te", "4b", 0.5, 0.5, 0.5]], "relaxed_in": "r²SCAN+rVV10", "starting_structure": "a measured one from the Crystallography Open Database"}, "values": {"bulk_modulus_in_GPa": 42, "shear_modulus_in_GPa": 27, "Young's_modulus_in_GPa": 67}, "notes_on_the_results": {"notes": ["Elastic constants in GPa (atoms relaxed under strains of about 1%): C₁₁ = 96.4, C₁₂ = 14.2, C₄₄ = 20.8.", "A polycrystal, by Hill's mean: bulk modulus 41.6 GPa, shear modulus 27.4 GPa, Young's modulus 67.5 GPa, Poisson's ratio 0.23."]}, "run_times": {"this_calculation": ["Our DFT code, r²SCAN+rVV10 relaxation in a fixed cell for the elastic constants, 2 runs (2 atoms, 7×7×7 k-mesh, 1 step): 4 to 5 s each on 4 vCPUs (AMD EPYC)."]}}